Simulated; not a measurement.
{"title": "On HfF₄(100), AlCl(CH₃)₂ hands one CH₃ to one Hf atom that has 2 already, and leaves with one of the surface's halogen atoms", "sort": "barrier of a ligand exchange", "process": "A model of a step in thermal atomic layer etching. Materials and reagents are varied systematically, so this pair needn't be a known or workable etch.", "equation": "F* + AlCl(CH₃)₂ → CH₃* + AlFCl(CH₃)", "notation": "A star marks what is bound to the surface. Each gas is the one written molecule, though some would condense or form dimers, as those of Al and Ga do strongly.", "surface": "HfF₄(100). The reacting atom is one of the top Hf atoms, chosen for its low coordination. Before any exchange it has 6 F as neighbours, of which 1 F is terminal. Only paths that hand the ligand to that atom were searched. It already carries 2 CH₃ in place of as many of the surface's F, in the lowest form that a search with the potential and DFT's relaxations found.", "series": [{"series": "On fluorides and fluorinated surfaces, AlCl(CH₃)₂ hands one CH₃ to a metal atom that has 2 already, and leaves with one of the surface's halogen atoms", "what_changes": "the surface", "here": "HfF₄(100)"}, {"series": "On HfF₄(100), AlCl(CH₃)₂ hands one CH₃ after another to one Hf atom", "what_changes": "the number that the atom has already", "here": 2}], "method": {"slab": "The slab was cut from the crystal, at r²SCAN+rVV10's lattice, as a stoichiometric and nonpolar one whose ending the learned potential PET-MAD chose. Both its sides were relaxed in r²SCAN+rVV10 before its lowest atoms were held. For this record DFT relaxed all but the 54 held atoms of the slab's 166 (Hf₃₂C₂H₆F₁₂₆), in a periodic cell of 12.51 by 12.51 Å at 104° (1.52 nm²) that is 30 Å high.", "dft": "Plane-wave PAW DFT, with a cutoff of 570 eV (around which the plane waves fade out), the Γ point alone, Gaussian smearing of 0.02 eV and a dipole correction. Each gas is one molecule in a box, at the same cutoff. Structures were converged on r²SCAN+rVV10's own forces, to 0.03 eV/Å unless a doubt says otherwise, by our optimiser, in which a learned potential only chooses the next point. Each energy is then a single point with a search for lower electronic states, magnetic ones included. The values in HSE06-D3(BJ), rev-vdW-DF2, RPBE and ωB97M-V are such single points on r²SCAN+rVV10's structures, and not those methods' own minima or saddles. RPBE has no dispersion term, so can put a state that dispersion binds, as it does a large adsorbed molecule, far too high. The values on a finer k-mesh are single points on the same structures.", "search": "Paths were searched with the potential PET-MAD (PET-MAD-S 1.6, learned from r²SCAN without spin), with D3(BJ) added. From 32 choices of reacting atoms it relaxed 263 poses with the bonds half made, tried to climb from 49 of them to saddles, and drove the bonds from 20 other starts, and found 15 paths, repeats included. The choices were of these sorts: Al goes to a bridging F of the same Hf atom; Al goes to a terminal F that isn't bonded to that Hf atom; Al goes to a bridging F that isn't bonded to that Hf atom. 3 of the lowest paths were then tried in DFT. The record gives one that runs downhill from the gas if there is one, and otherwise the lowest, preferring those without side reactions. Each saddle has a negative curvature in DFT, and was followed down on both sides. A lower path, or another reaction altogether, may exist. Any barrier between the gas and the path's start wasn't searched for in DFT. Where a path's products lie above its saddle, it was ranked mostly by their energy in the potential.", "zero_point_terms": "They are harmonic, from the vibrations of 18 atoms at and around the reacting bonds, with all the others held.", "warnings": "The optimiser's points go through the program's interface for dynamics, which can warn of a trajectory's energy whenever the search jumps to an unrelated structure. A real change of electronic state at a given structure shows against its single point, and is then listed as a doubt."}, "known_errors": ["This sort missed our check against the temperatures at which chlorosilanes begin to exchange Cl for F on fluoride powders, which tests only an order. Over 14 cases, the path's highest point over the free reagent in r²SCAN+rVV10 put 16 of 22 like pairs (73%) in the measured order, where the mark was 75% and chance gives 50%. No other reagent or sort of surface was tested. Si(CH₃)₄, which doesn't react, lay above SiCl₄ on 5 of the 5 fluorides that have both values, where the mark was 5 of 6. No single step's measured barrier was found.", "A search with twice the effort and another seed led DFT to a highest saddle or a product over 0.1 eV lower in 8 of 28 repeated cases (by up to 1.19 eV), and to another sort of outcome in 3. On bare oxides alone, it found a lower one in 4 of 7. A finer k-mesh changed 14 cases' energies by 0.003 eV on average (0.4% of their mean size), and by at most 0.01.", "Molecules and crystals passed our check of the changes between like cases, against measured or tabulated enthalpies, which include the vibrations that these energies lack. r²SCAN+rVV10's mean errors, with their shares of the enthalpies' mean size, were 0.17 eV (5%) for 19 sublimations of halides, 0.10 eV (9%) for 13 gaseous dimers and adducts, 0.31 eV (33%) for 9 gas reactions that each exchange two to four F for Cl (half of it from InF₃ alone) and 0.33 eV (35%) for 4 reactions that form gaseous acetylacetonates. In the first two groups its values mostly lie above the enthalpies. On r²SCAN+rVV10's structures the four shares were 4, 8, 50 and 52% in HSE06-D3(BJ); 11, 10, 39 and 46% in rev-vdW-DF2; 43, 42, 41 and 53% in RPBE; 4, 5, 35 and 24% in ωB97M-V.", "Energies are electronic ones, extrapolated to no smearing, with no zero-point, thermal or entropy terms and no spin–orbit coupling. They hold for this slab and coverage, and the slab's size wasn't varied for this case.", "No deeper bound state was searched for in this case."], "doubts": ["Some of these results are doubtful; see the notes after them."], "reacting_bonds": {"site_and_mechanism": "Al goes to a bridging F of the same Hf atom", "bonds_to_form": ["C169–Hf30", "Al167–F127"], "bonds_to_break": ["Al167–C169"], "bonds_free_to_break_or_stay": ["F127–Hf21", "F127–Hf30"]}, "outcome": "One saddle was found on the path. The step's largest rise is from the adsorbed complex to the products apart.", "values": [{"quantity": "barrier", "definition": "The energy of the saddle less that of the adsorbed complex. The path itself starts 0.29 eV above the latter, and no barrier between those two was calculated.", "eV": {"HSE06-D3(BJ)": 2.17, "RPBE": 2.4, "ωB97M-V": 2.13}, "zero_point_term_to_add_eV": {"r²SCAN+rVV10": 0.0}}, {"quantity": "saddle's energy from the gas", "definition": "The energy of the saddle less that of the reactants apart. It's negative where the saddle lies below the gas's level.", "eV": {"r²SCAN+rVV10": 0.48, "HSE06-D3(BJ)": 0.66, "rev-vdW-DF2": 0.82, "RPBE": 2.25, "ωB97M-V": 0.53, "r²SCAN+rVV10 on a finer k-mesh": 0.48}, "agreement": "The slab's 4 methods with dispersion agree on the sign, and span 0.34 eV, or 71% of r²SCAN+rVV10's value. RPBE, without dispersion, has the same sign as r²SCAN+rVV10.", "zero_point_term_to_add_eV": {"r²SCAN+rVV10": 0.06}}, {"quantity": "reverse barrier, with further reactions", "definition": "The energy of the saddle less that of the path's end. It isn't that of the equation as written, since other bonds have changed too (in the path's end, Hf30–C163 parted).", "eV": {"r²SCAN+rVV10": 1.18, "HSE06-D3(BJ)": 1.18, "rev-vdW-DF2": 1.13, "RPBE": 1.13, "ωB97M-V": 1.23, "r²SCAN+rVV10 on a finer k-mesh": 1.18}, "agreement": "The slab's 4 methods with dispersion span 0.10 eV, or 8% of r²SCAN+rVV10's value.", "zero_point_term_to_add_eV": {"r²SCAN+rVV10": 0.0}}, {"quantity": "largest rise, with further reactions", "definition": "Each method's own largest rise from one state to a later one, between the reactants and the products, among the states that it calculated. In r²SCAN+rVV10 it's from the adsorbed complex to the products apart. It isn't that of the equation as written, since other bonds have changed too (in the surface after the step, Hf30–C163 parted).", "eV": {"r²SCAN+rVV10": 3.25, "HSE06-D3(BJ)": 3.19, "rev-vdW-DF2": 2.9, "RPBE": 2.4, "ωB97M-V": 3.27, "r²SCAN+rVV10 on a finer k-mesh": 3.25}, "agreement": "The slab's 4 methods with dispersion span 0.37 eV, or 11% of r²SCAN+rVV10's value.", "zero_point_term_to_add_eV": {"r²SCAN+rVV10": -0.06}}, {"quantity": "adsorption energy", "definition": "The energy of the adsorbed complex less that of the reactants apart. It's negative where the gas binds. That state is a chemically bound adduct, with Al167–F144 formed. Only places near the reacting sites were searched.", "eV": {"HSE06-D3(BJ)": -1.51, "rev-vdW-DF2": -1.27, "RPBE": -0.15}, "zero_point_term_to_add_eV": {"r²SCAN+rVV10": 0.06}}, {"quantity": "reaction energy, with further reactions", "definition": "The energy of the products apart less that of the reactants apart. It's negative where the step releases energy. The surface after was relaxed from this path's end, and may not be in its lowest form. It isn't that of the equation as written, since other bonds have changed too (in the surface after the step, Hf30–C163 parted).", "eV": {"r²SCAN+rVV10": 1.65, "HSE06-D3(BJ)": 1.69, "rev-vdW-DF2": 1.64, "RPBE": 1.9, "ωB97M-V": 1.67, "r²SCAN+rVV10 on a finer k-mesh": 1.65}, "agreement": "The slab's 4 methods with dispersion agree on the sign, and span 0.05 eV, or 3% of r²SCAN+rVV10's value. RPBE, without dispersion, has the same sign as r²SCAN+rVV10.", "zero_point_term_to_add_eV": {"r²SCAN+rVV10": 0.0}}, {"quantity": "reaction energy before anything leaves, with further reactions", "definition": "The energy of the path's end less that of the reactants apart. It isn't that of the equation as written, since other bonds have changed too (in the path's end, Hf30–C163 parted).", "eV": {"r²SCAN+rVV10": -0.7, "HSE06-D3(BJ)": -0.52, "rev-vdW-DF2": -0.31, "RPBE": 1.12, "ωB97M-V": -0.7, "r²SCAN+rVV10 on a finer k-mesh": -0.7}, "agreement": "The slab's 4 methods with dispersion agree on the sign, and span 0.39 eV, or 56% of r²SCAN+rVV10's value. RPBE, without dispersion, has the opposite sign to r²SCAN+rVV10.", "zero_point_term_to_add_eV": {"r²SCAN+rVV10": 0.06}}, {"quantity": "desorption energy of what leaves, with further reactions", "definition": "The energy of the products apart less that of the path's end. It includes the surface's relaxation afterwards, and no barrier to it was searched for. It isn't that of the equation as written, since other bonds have changed too (in the surface after the step, Hf30–C163 parted; in the path's end, Hf30–C163 parted).", "eV": {"r²SCAN+rVV10": 2.35, "HSE06-D3(BJ)": 2.21, "rev-vdW-DF2": 1.95, "RPBE": 0.78, "ωB97M-V": 2.37, "r²SCAN+rVV10 on a finer k-mesh": 2.35}, "agreement": "The slab's 4 methods with dispersion agree on the sign, and span 0.42 eV, or 18% of r²SCAN+rVV10's value. RPBE, without dispersion, has the same sign as r²SCAN+rVV10.", "zero_point_term_to_add_eV": {"r²SCAN+rVV10": -0.06}}, {"quantity": "reaction energy once the surface has settled", "definition": "The same equation's energy, with the surface after in the lowest form that a separate search found for the ligand on that atom. It was relaxed by DFT, at a cutoff of 570 eV throughout, and no path to it was calculated. This record's doubts don't cover that form. With 3 CH₃, a form with a ligand on a neighbouring atom may lie lower.", "eV": {"r²SCAN+rVV10": 1.12, "rev-vdW-DF2": 1.13, "RPBE": 1.45, "HSE06-D3(BJ)": 1.11, "ωB97M-V": 1.13}, "agreement": "The slab's 4 methods with dispersion agree on the sign, and span 0.02 eV, or 2% of r²SCAN+rVV10's value. RPBE, without dispersion, has the same sign as r²SCAN+rVV10."}], "rate_constants": {"about": "log₁₀ of rates in s⁻¹ over one saddle at one site, by harmonic transition-state theory. Each takes its method's energies, and r²SCAN+rVV10's quantum vibrations of the atoms that the zero-point terms cover, with those under 50 cm⁻¹ raised to that. The spread is that of the methods with dispersion. It isn't the whole error, since tunnelling, other paths, anharmonic motion and the other atoms' entropy are left out. None is given where a barrier is too low for the theory, or from a molecule that the method binds by under 3kT. They haven't been checked against measurements, and aren't rates of growth or etching.", "tables": [{"of": "From the gas over the saddle. It's for a free site and an ideal gas at 1 Torr, and holds while adsorbed molecules mostly desorb again. None is given where they would mostly fill the site. The products lie above this saddle, so the whole step can be far slower.", "rates": [{"celsius": 250, "log10_per_second": {"r²SCAN+rVV10": null, "HSE06-D3(BJ)": null, "rev-vdW-DF2": -10.3, "RPBE": -24.1, "ωB97M-V": null}}, {"celsius": 350, "log10_per_second": {"r²SCAN+rVV10": -6.2, "HSE06-D3(BJ)": -7.6, "rev-vdW-DF2": -8.9, "RPBE": -20.5, "ωB97M-V": -6.6}, "spread_in_decades": 2.7}]}, {"of": "From the adsorbed complex over the saddle. The molecule can desorb instead, so this doesn't rank gases by how readily they react. The products lie above this saddle, so the whole step can be far slower.", "rates": [{"celsius": 150, "log10_per_second": {"r²SCAN+rVV10": -13.0, "HSE06-D3(BJ)": -14.0, "rev-vdW-DF2": -13.0, "RPBE": null, "ωB97M-V": -13.6}, "spread_in_decades": 1.0}, {"celsius": 250, "log10_per_second": {"r²SCAN+rVV10": -8.3, "HSE06-D3(BJ)": -9.1, "rev-vdW-DF2": -8.3, "RPBE": null, "ωB97M-V": -8.8}, "spread_in_decades": 0.8}, {"celsius": 350, "log10_per_second": {"r²SCAN+rVV10": -5.1, "HSE06-D3(BJ)": -5.7, "rev-vdW-DF2": -5.1, "RPBE": null, "ωB97M-V": -5.5}, "spread_in_decades": 0.6}]}]}, "states": {"about": "All of these are r²SCAN+rVV10's, unless a key names another method. An atom's number is its place in the cell, and a bonded neighbour is any atom within about 1.3 times the sum of the covalent radii, which at a saddle can be a mere contact. Energies count from the surface before the step, with any arriving gas far away. An imaginary wavenumber is from DFT's curvature along a direction that the optimiser's model gave, so its size is a lower limit. Stiff vibrations are the harmonic ones above 1300 cm⁻¹, of the atoms around the reacting bonds alone. A slab's gap and edges are those of the whole thin slab at its k-points, surface states and underside included, so they aren't the material's own. Where a molecule has no bound empty level, its LUMO is a state of its box. The dipole is the whole cell's, and is positive where its positive end is on top.", "in_order": [{"state": "the surface before the step", "is": "a minimum", "lengths_Å": {"F127–Hf21": 2.01, "F127–Hf30": 2.23}, "bonded_neighbours_Å": {"Hf21": "F139 1.88, F140 2.01, F127 2.01, F114 2.03, F111 2.03, F126 2.10", "Hf30": "F146 2.14, F133 2.14, F143 2.19, F127 2.23, F109 2.26, C163 2.17, C159 2.22", "F127": "Hf21 2.01, Hf30 2.23"}, "bader_charges_e": {"Hf21": 2.91, "Hf30": 2.65, "F127": -0.75}, "gap_eV": {"r²SCAN+rVV10": 2.95, "HSE06-D3(BJ)": 4.02}, "band_edges_from_the_vacuum_eV": {"r²SCAN+rVV10": {"highest_filled": -7.46, "lowest_empty": -4.51}, "HSE06-D3(BJ)": {"highest_filled": -8.11, "lowest_empty": -4.1}}, "dipole_e_Å": 0.23}, {"state": "the arriving gas", "is": "a molecule of AlC₂H₆Cl", "lengths_Å": {"Al167–C169": 1.94}, "bonded_neighbours_Å": {"Al167": "C173 1.94, C169 1.94, Cl168 2.11", "C169": "H170 1.09, H172 1.09, H171 1.09, Al167 1.94"}, "bader_charges_e": {"Al167": 2.36, "C169": -0.77}, "homo_lumo_gap_eV": {"r²SCAN+rVV10": 5.82, "HSE06-D3(BJ)": 6.49}}, {"state": "the adsorbed complex", "is": "a minimum off the path, the lowest that was found with the gas whole, which may lie at another site", "lengths_Å": {"Al167–C169": 1.93, "Al167–F144": 1.85, "Cl168–Hf24": 2.55}, "bonded_neighbours_Å": {"Hf24": "F142 1.89, F132 2.06, F143 2.06, F131 2.07, F117 2.11, F122 2.15, Cl168 2.55", "F144": "Al167 1.85, Hf26 2.04", "Al167": "F144 1.85, C169 1.93, C173 1.93, Cl168 2.35", "Cl168": "Al167 2.35, Hf24 2.55", "C169": "H172 1.09, H171 1.09, H170 1.09, Al167 1.93"}, "bader_charges_e": {"Hf24": 2.88, "F144": -0.83, "Al167": 2.42, "Cl168": -0.75, "C169": -0.76, "sum over the atoms from the gas": 0.19}, "gap_eV": {"r²SCAN+rVV10": 2.83, "HSE06-D3(BJ)": 3.9}, "dipole_e_Å": 0.42, "other_bonds_since_the_reactants": "Hf24–Cl168 and F144–Al167 formed"}, {"state": "the path's start", "is": "a minimum", "energy_eV": -1.32, "lengths_Å": {"C169–Hf30": 5.87, "Al167–F127": 4.02, "Al167–C169": 1.92, "F127–Hf21": 2.07, "F127–Hf30": 2.09}, "other_bonds_since_the_reactants": "Hf21–C173, Hf21–H174, Hf26–Cl168 and F145–Al167 formed"}, {"state": "the saddle", "is": "a saddle", "energy_eV": 0.48, "lengths_Å": {"C169–Hf30": 2.28, "Al167–F127": 1.96, "Al167–C169": 2.39, "F127–Hf21": 2.02, "F127–Hf30": 3.22}, "angles_deg": {"Al167–C169–Hf30": 111, "F127–Hf30–C169": 58, "C169–Al167–F127": 79, "Hf21–F127–Al167": 151, "Hf30–F127–Al167": 93}, "imaginary_wavenumber_per_cm": 96, "bonded_neighbours_Å": {"Hf21": "F139 1.87, F140 2.00, F114 2.02, F127 2.02, F111 2.02, F126 2.11", "Hf30": "F133 2.11, F143 2.18, F146 2.21, F109 2.48, C159 2.24, C163 2.25, C169 2.28", "F127": "Al167 1.96, Hf21 2.02", "Al167": "F145 1.85, F127 1.96, C173 1.95, C169 2.39, Cl168 2.13", "C169": "H172 1.09, H170 1.10, H171 1.10, Hf30 2.28, Al167 2.39"}, "bader_charges_e": {"Hf21": 2.92, "Hf30": 2.51, "F127": -0.84, "Al167": 2.51, "C169": -0.65}, "gap_eV": {"r²SCAN+rVV10": 2.35, "HSE06-D3(BJ)": 3.38}, "dipole_e_Å": 0.01, "other_bonds_since_the_reactants": "F145–Al167 formed"}, {"state": "the path's end", "is": "a minimum", "energy_eV": -0.7, "lengths_Å": {"C169–Hf30": 2.17, "Al167–F127": 1.79, "Al167–C169": 3.89, "F127–Hf21": 2.11, "F127–Hf30": 3.41}, "bonded_neighbours_Å": {"Hf21": "F139 1.88, F140 2.03, F114 2.06, F111 2.09, F127 2.11, F126 2.13, C159 2.57", "F127": "Al167 1.79, Hf21 2.11", "Al167": "F127 1.79, F145 1.81, C173 1.91, Cl168 2.09", "C169": "H171 1.09, H170 1.09, H172 1.10, Hf30 2.17"}, "bader_charges_e": {"Hf21": 2.88, "Hf30": 2.7, "F127": -0.86, "Al167": 2.5, "C169": -0.59}, "gap_eV": {"r²SCAN+rVV10": 2.82, "HSE06-D3(BJ)": 3.91}, "dipole_e_Å": 0.25, "other_bonds_since_the_reactants": "Hf21–C159, Hf24–C163, Hf30–H162 and F145–Al167 formed, and Hf30–C163 parted"}, {"state": "the surface after the step", "is": "a minimum", "lengths_Å": {"C169–Hf30": 2.18}, "stiff_vibrations_per_cm": [1397, 1410, 2979, 3053, 3090], "bonded_neighbours_Å": {"Hf21": "F139 1.88, F140 1.98, F111 2.00, F114 2.04, F126 2.12, C159 2.42", "Hf30": "F143 2.00, F133 2.01, F146 2.05, F109 2.15, C169 2.18, C159 2.36, H162 2.28", "C169": "H170 1.09, H171 1.10, H172 1.10, Hf30 2.18"}, "bader_charges_e": {"Hf21": 2.85, "Hf30": 2.71, "C169": -0.57}, "gap_eV": {"r²SCAN+rVV10": 2.98, "HSE06-D3(BJ)": 4.06}, "band_edges_from_the_vacuum_eV": {"r²SCAN+rVV10": {"highest_filled": -7.22, "lowest_empty": -4.24}, "HSE06-D3(BJ)": {"highest_filled": -7.87, "lowest_empty": -3.82}}, "dipole_e_Å": 0.44, "other_bonds_since_the_reactants": "Hf21–C159, Hf24–C163 and Hf30–H162 formed, and Hf30–C163 parted"}, {"state": "the leaving gas", "is": "a molecule of AlCH₃ClF", "lengths_Å": {"Al167–F127": 1.64}, "stiff_vibrations_per_cm": [1443, 1444, 3032, 3099, 3122], "bonded_neighbours_Å": {"F127": "Al167 1.64", "Al167": "F127 1.64, C173 1.92, Cl168 2.09"}, "bader_charges_e": {"F127": -0.89, "Al167": 2.44}, "homo_lumo_gap_eV": {"r²SCAN+rVV10": 6.89, "HSE06-D3(BJ)": 7.41}}]}, "structures": {"about": "Positions in Å of the reacting groups and the atoms that hold them, with the vacuum along +z. The minima and saddles are r²SCAN+rVV10's. The slab is periodic in its plane, so two bonded atoms may be printed a cell apart.", "the path's start": "Hf21 7.65 8.71 17.81; Hf26 3.77 14.10 17.07; Hf30 4.19 6.49 18.03; F109 5.59 5.69 16.40; F111 9.57 8.54 17.10; F114 7.58 7.29 16.32; F126 6.77 9.79 16.24; F127 5.76 7.87 17.90; F133 3.49 8.38 17.22; F139 8.19 7.69 19.30; F140 8.49 10.55 18.11; F143 3.51 4.45 18.25; F145 3.20 10.30 18.88; F146 2.89 6.00 16.34; C159 5.45 5.86 19.71; H162 5.04 5.03 20.28; C163 2.57 6.94 19.44; Al167 4.41 10.96 20.09; Cl168 4.88 12.98 19.29; C169 3.57 10.93 21.82; H170 3.37 9.91 22.15; H171 4.20 11.41 22.58; H172 2.62 11.47 21.81; C173 6.08 10.02 19.57; H174 5.97 10.19 18.49; H175 6.92 10.58 19.98; H176 6.06 8.98 19.89", "the saddle": "Hf21 7.77 8.78 17.85; Hf26 3.80 14.05 17.00; Hf30 3.93 6.50 18.16; F109 5.43 5.99 16.26; F111 9.61 8.70 17.01; F114 7.49 7.27 16.54; F126 6.86 9.76 16.22; F127 5.95 8.94 18.72; F133 3.72 8.33 17.15; F139 8.41 7.86 19.35; F140 8.33 10.64 18.31; F143 3.71 4.33 18.20; F145 3.07 10.03 18.88; F146 2.87 6.05 16.27; C159 5.81 5.72 19.10; H162 5.55 5.09 19.96; C163 1.87 6.06 18.97; Al167 4.66 9.91 19.83; Cl168 4.45 10.19 21.92; C169 3.93 7.65 20.14; H170 3.85 6.63 20.55; H171 4.81 7.93 20.73; H172 3.05 8.13 20.57; C173 5.46 11.58 19.24; H174 5.69 11.68 18.18; H175 4.79 12.40 19.53; H176 6.39 11.75 19.79", "the path's end": "Hf21 7.55 8.62 17.91; Hf26 3.68 14.13 16.97; Hf30 4.24 6.49 17.87; F109 5.49 6.02 16.17; F111 9.51 8.61 17.20; F114 7.60 7.27 16.35; F126 6.81 9.70 16.23; F127 5.78 9.40 18.75; F133 3.74 8.35 17.19; F139 8.38 8.27 19.56; F140 8.00 10.57 18.30; F143 4.09 4.51 18.09; F145 3.29 10.14 18.92; F146 2.82 6.10 16.39; C159 6.33 6.57 18.85; H162 5.98 5.52 18.96; C163 1.53 4.17 18.92; Al167 4.83 10.48 19.82; Cl168 4.75 9.60 21.71; C169 3.29 6.90 19.77; H170 3.37 6.07 20.47; H171 3.68 7.78 20.29; H172 2.21 7.08 19.63; C173 5.34 12.30 19.59; H174 5.64 12.56 18.56; H175 4.54 12.98 19.89; H176 6.21 12.54 20.21"}, "notes_on_the_results": {"doubts": ["By the path's end, Hf30–C163 parted too. The equation doesn't show that, and the energies include it.", "Another proposed path, which might be lower, came to nothing in DFT. The path has a hump, at which no saddle was found.", "In the adsorbed complex, from which the barrier counts, the gas is bonded to Hf24 and F144 and not to the reacting site. In r²SCAN+rVV10 0.29 eV of that value is its move from there to the path's start.", "This path leaves the surface 0.53 eV above its lowest form, so its reaction energy, and any rise to its products, overstate what the exchange has to cost."]}, "run_times": ["search for low forms with the learned potential PET-MAD and D3(BJ), 3 runs (163 to 169 atoms): 2,060 to 8,817 s each on 16 vCPUs (AMD EPYC, Intel Xeon).", "r²SCAN+rVV10 relaxation, with the learned potential PET-MAD choosing the steps, 13 runs (160 to 176 atoms): 63 to 426 s each on 16 vCPUs (AMD EPYC, AMD EPYC 9755, Intel Xeon, Intel Xeon 6975P-C).", "r²SCAN+rVV10 single point, with a search for lower electronic states, 18 runs (160 to 176 atoms): 189 to 1,107 s each on 16 vCPUs (AMD EPYC, AMD EPYC 9755, Intel Xeon, Intel Xeon 6975P-C, Intel Xeon Platinum 8488C).", "search for a molecule's low forms with the learned potential OrbMol-v2, 2 runs (7 to 10 atoms): 16 to 21 s each on 8 vCPUs (AMD EPYC).", "search for the step's paths with the learned potential PET-MAD and D3(BJ) (176 atoms): 22,018 s on 16 vCPUs (AMD EPYC).", "r²SCAN+rVV10 relaxation of a molecule in the DFT code, with the learned potential PET-MAD choosing the steps, 3 runs (7 to 10 atoms): 19 to 35 s each on 8 vCPUs (AMD EPYC, AMD EPYC 9755).", "r²SCAN+rVV10 single point of a molecule in the DFT code, with a search for lower electronic states, 9 runs (7 to 10 atoms): 25 to 100 s each on 8 vCPUs (AMD EPYC, AMD EPYC 9755).", "r²SCAN+rVV10 search for saddles and their ends in the DFT code, with the learned potential PET-MAD choosing the steps (176 atoms): 10,942 s on 16 vCPUs (AMD EPYC).", "rev-vdW-DF2 single point of a molecule in the DFT code, with a search for lower electronic states, 4 runs (7 to 10 atoms): 18 to 37 s each on 8 vCPUs (AMD EPYC, AMD EPYC 9755).", "RPBE single point of a molecule in the DFT code, with a search for lower electronic states, 4 runs (7 to 10 atoms): 11 to 24 s each on 8 vCPUs (AMD EPYC, AMD EPYC 9755).", "HSE06-D3(BJ) single point of a molecule in the DFT code, with a search for lower electronic states, 4 runs (7 to 10 atoms): 32 to 44 s each on 8 vCPUs (AMD EPYC, AMD EPYC 9755).", "ωB97M-V single point of a molecule in the DFT code, with a search for lower electronic states, 2 runs (7 to 10 atoms): 50 to 106 s each on 8 vCPUs (AMD EPYC, AMD EPYC 9755).", "rev-vdW-DF2 single point, with a search for lower electronic states, 4 runs (160 to 169 atoms): 76 to 406 s each on 16 vCPUs (AMD EPYC, Intel Xeon).", "RPBE single point, with a search for lower electronic states, 4 runs (160 to 169 atoms): 57 to 110 s each on 16 vCPUs (AMD EPYC, Intel Xeon).", "HSE06-D3(BJ) single point, with a search for lower electronic states (166 atoms): 29 s on one H100.", "ωB97M-V single point, with a search for lower electronic states (166 atoms): 71 s on one H100.", "a run of the DFT code that needed more memory, 2 runs (166 to 169 atoms): 1,076 to 1,286 s each on 16 vCPUs (AMD EPYC, Intel Xeon 6975P-C).", "r²SCAN+rVV10 single point, with a search for lower electronic states, 2 runs (166 to 169 atoms): 350 to 715 s each on 32 vCPUs (AMD EPYC, AMD EPYC 9755).", "rev-vdW-DF2 single points on 4 structures in the DFT code, with a search for lower electronic states (176 atoms): 848 s on 16 vCPUs (Intel Xeon 6975P-C).", "RPBE single points on 4 structures in the DFT code, with a search for lower electronic states (176 atoms): 580 s on 16 vCPUs (AMD EPYC 9755).", "HSE06-D3(BJ) single points on 4 structures in the DFT code, with a search for lower electronic states (176 atoms): 109 s on one H100.", "ωB97M-V single points on 4 structures in the DFT code, with a search for lower electronic states (176 atoms): 312 s on one H100.", "r²SCAN+rVV10 single points on 4 structures in the DFT code, with a search for lower electronic states (176 atoms): 4,685 s on 16 vCPUs (Intel Xeon 6975P-C).", "r²SCAN+rVV10 force constants by finite differences in the DFT code, 5 runs (166 to 176 atoms): 1,388 to 3,741 s each on 16 vCPUs (AMD EPYC 9755, Intel Xeon 6975P-C).", "r²SCAN+rVV10 force constants by finite differences in the DFT code, 2 runs (7 to 10 atoms): 236 to 241 s each on 8 vCPUs (AMD EPYC, AMD EPYC 9755).", "HSE06-D3(BJ) single point, with a search for lower electronic states, 3 runs (160 to 169 atoms): 26 to 31 s each on one H200.", "ωB97M-V single point, with a search for lower electronic states, 3 runs (160 to 169 atoms): 72 to 82 s each on one H200.", "r²SCAN+rVV10 relaxation of a molecule in the DFT code, with the learned potential OrbMol-v2 choosing the steps, 2 runs (7 to 10 atoms): 19 to 20 s each on 16 vCPUs (AMD EPYC).", "a run of the DFT code that needed more memory, 2 runs (7 to 10 atoms): 33 to 47 s each on 8 vCPUs (AMD EPYC).", "ωB97M-V single point of a molecule in the DFT code, with a search for lower electronic states, 2 runs (7 to 10 atoms): 16 to 17 s each on one H200."]}